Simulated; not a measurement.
{"formula": "MnPd2", "space_group": "Pnma", "property": "relaxed structure and formation energy", "method": {"name": "r²SCAN", "program": "dft", "known_error": "On magnetic metals in our tests, it missed measured formation enthalpies by 0.08 eV per atom and volumes by 2% on average."}, "notes": ["A learned potential took the relaxation's first steps, and DFT finished it. No distortion of lower symmetry was looked for, except any that an order of spins or orbitals brings, so the crystal may be unstable against one.", "The hull is built from a list of measured and predicted phases of these elements, in the same method. Most of those were relaxed by a learned potential and then loosely by DFT, which in a few left the potential's cell as it was.", "In our tests the cohesive energies of 22 transition metals missed by 0.4 eV per atom on average, and a compound carries its elements' errors in proportion.", "The states at the Fermi level are averaged over about 0.1 eV.", "A label such as Pd1 counts that element's sites, in the structure's order.", "r²SCAN can give a metal moments that are too large, or that the real one lacks, and can choose the wrong order.", "r²SCAN's large moments on Mn made several metals' volumes over 5% too large in our tests."], "structure": {"cell": {"a": 5.465, "b": 4.005, "c": 8.144}, "sites": [["Mn", "4c", 0.1465, 0.25, 0.0932], ["Pd", "4c", 0.0956, 0.25, 0.7617], ["Pd", "4c", 0.1428, 0.25, 0.4237]], "relaxed_in": "r²SCAN", "before_relaxation": {"source": "a calculated one from the Materials Project", "space_group": "Pnma", "cell": {"a": 5.539, "b": 4.035, "c": 8.241}, "sites": [["Mn", "4c", 0.1517, 0.25, 0.0965], ["Pd", "4c", 0.0906, 0.25, 0.7648], ["Pd", "4c", 0.1444, 0.25, 0.425]]}}, "values": {"formation_energy_eV_per_atom": -0.454, "energy_above_hull_meV_per_atom": 0, "cohesive_energy_eV_per_atom": 4.26, "band_gap_eV": 0.0, "states_at_fermi_level_per_eV_per_atom": 0.2, "unenhanced_sommerfeld_coefficient_mJ_per_K2_per_mol_of_atoms": 0.47, "density_g_per_cm3": 9.98, "volume_Å3_per_atom": 14.85, "magnetic_order": "antiferromagnetic", "kind_of_order_is_decided_in_this_method": true, "net_moment_μB_per_formula_unit": 0.0, "dimensions_of_bonding": 3, "is_polar": false, "nearest_neighbours_Å": {"Mn–Pd": 2.67}, "neighbours": {"Mn": "10 Pd at 2.67 to 2.81 Å and 2 Mn at 2.98 Å [cuboctahedron]", "Pd1": "5 Mn (2 at 2.67, 1 at 2.71 and 2 at 2.81 Å) and 7 Pd at 2.74 to 2.83 Å [cuboctahedron]", "Pd2": "5 Mn (3 at 2.69, 1 at 2.72 and 1 at 2.76 Å) and 7 Pd (1 at 2.76, 2 at 2.79 and 4 at 2.83 Å) [cuboctahedron]"}, "lowest_mixture_of_other_formulas": [{"formula": "Mn3Pd5", "space_group": "Cmmm", "share_of_atoms": 0.667, "formation_energy_eV_per_atom": -0.479, "structure_is_from": "the Materials Project"}, {"formula": "MnPd3", "space_group": "I4/mmm", "share_of_atoms": 0.333, "formation_energy_eV_per_atom": -0.364, "structure_is_from": "the Materials Project"}], "energy_above_that_mixture_meV_per_atom": -14}, "notes_on_the_results": {"notes": ["The formation energy is relative to antiferromagnetic δ-Mn (lower in r²SCAN than its usual form) and fcc Pd (ferromagnetic in r²SCAN, unlike the real metal; the moments lower it by about 10 meV per atom).", "Another structure of this formula, one built by analogy with a form of VPd₂, in space group Immm, lies 47 meV per atom above the crystal.", "Its electrons could fill whole bands, but these overlap the next by at least 0.99 eV."]}, "run_times": {"relaxation_and_ground_state": ["r²SCAN single point (12 atoms, 48 k-points, spin-polarised): 45 s on 4 vCPUs (Intel Xeon).", "r²SCAN single point, 16 runs (spin-polarised): from 23 s to 1.9 min (both of those: 12 atoms, 500 k-points) on 16 vCPUs, summing to 13 min.", "r²SCAN relaxation, 2 runs (12 atoms, 210 k-points, spin-polarised): 2.1 min (6 steps) and 3.8 min (8 steps) on 16 vCPUs (AMD EPYC).", "r²SCAN single point with band energies (12 atoms, 500 k-points, bands at 240 k-points, spin-polarised): 2.3 min on 16 vCPUs (AMD EPYC).", "Together these used 5.7 vCPU-hours."]}}